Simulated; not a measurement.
{"formula": "SO3", "space_group": "P2_1/c", "property": "core-level binding energy in X-ray photoemission", "of": {"line": "O 1s"}, "method": {"name": "HSE06 without the valence electrons' spin–orbit coupling, with a core electron taken out of one atom in a supercell of 64 atoms, and the valence electrons relaxed (ΔSCF)", "program": "dft", "known_error": "In our tests without moments, this calculation in HSE06 missed 25 measured lines of B to Ti by 0.45 eV on average, mostly on the low side."}, "notes": ["The hole leaves the supercell charged. The DFT code adds 0.89 eV for its periodic images, with the electrons' permittivity of 2.3 to 2.7 that it gives in r²SCAN.", "Counted from the valence band's top, an energy tells as much of that top as of the atom's charge, and a spectrum that is counted from the Fermi level would lie higher.", "The sites of O are numbered as the structure lists them, and a value without a site is the mean over its atoms.", "The energies are the calculation's own, with no measured line to set their scale. In the supercell, the DFT code's search for a lower state of the electrons was off. Satellites, vibrations and surfaces are left out.", "The remaining notes are on the crystal's structure and ground state.", "The gap in r²SCAN+rVV10 is typically 20 to 30% too narrow, by our tests."], "values": {"binding_energy_from_the_valence_band_top_eV": 528.44, "binding_energy_from_the_valence_band_top_by_site_eV": {"O1": 529.39, "O2": 527.98, "O3": 527.94}, "counted_from": "the valence band's top"}, "structure": {"cell": {"a": 6.062, "b": 4.03, "c": 8.849, "beta": 109.94}, "sites": [["S", "4e", 0.1807, 0.0239, 0.295], ["O", "4e", 0.0029, 0.2269, 0.6645], ["O", "4e", 0.2868, 0.196, 0.4403], ["O", "4e", 0.2977, 0.6473, 0.7059]], "relaxed_in": "r²SCAN+rVV10", "starting_structure": "a measured one from the Crystallography Open Database"}, "ground_state": {"method": "r²SCAN+rVV10", "program": "dft", "energy_above_hull_meV_per_atom": 0, "magnetic_order": "none"}, "notes_on_the_results": {"notes": ["The same calculation in plain r²SCAN gives a mean of 529.94 eV. Part of that difference is the core's own, and alike in all of the element's crystals.", "The energies include +0.07 eV, by which a finer search of the k-points moves their zero in the ground state's own functional.", "The remaining notes are on the crystal's structure and ground state.", "Its volume ends 8% smaller than in the measured structure from which it began. The calculation leaves out thermal and zero-point expansion."]}, "run_times": {"this_property": ["HSE06 single point (16 atoms, 20 k-points): 11 s on 16 vCPUs (AMD EPYC).", "r²SCAN DFPT permittivity and Born charges with their ground state (16 atoms, 50 k-points, 50-point k-mesh for the density and further k-points of its own for the field's response): 6 s on 16 vCPUs (AMD EPYC).", "pydefect, image-charge correction: 1 s on 4 vCPUs (AMD EPYC).", "HSE06 ΔSCF core-level binding energy from a ground state and a spin-polarised core-hole run, 3 runs (64 atoms, 5 k-points): 12 to 14 min each on 16 vCPUs (AMD EPYC), summing to 39 min.", "r²SCAN+rVV10 single point (16 atoms, 20 k-points): 6 s on 4 vCPUs (AMD EPYC).", "r²SCAN single point (16 atoms, 20 k-points): 6 s on 4 vCPUs (AMD EPYC).", "r²SCAN ΔSCF core-level binding energy from a ground state and a spin-polarised core-hole run, 3 runs (64 atoms, 5 k-points): 33 to 47 s each on 16 vCPUs (AMD EPYC), summing to 2.0 min.", "Together these used 11 vCPU-hours."]}}